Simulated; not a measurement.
{"formula": "PaTcSiH2", "space_group": "Cmcm", "property": "Bader charges", "method": {"name": "r²SCAN, with Bader's analysis of the density", "program": "our DFT code", "known_error": "In our tests on over 100 crystals, our DFT code's and VASP's mean charges of an element differed by 0.01 e in the median, and by about 0.3 e at most, in perchlorates, where our DFT code's match a calculation with all the electrons."}, "notes": ["A Bader charge is not an oxidation state: in a salt it's usually smaller, and in an alloy it also counts how the atoms share the space.", "Our own script averages the atoms' charges, and gives any maximum of the density on a bond between two like atoms of a non-metal or metalloid to those atoms.", "Electrons between the atoms, as in an electride, count as an atom's unless the density has a maximum there.", "The values leave out spin–orbit coupling.", "The remaining notes are on the crystal's structure and ground state.", "Few compounds of Pa have been made, so a missing competing phase is likelier than usual.", "DFT can miss strong correlation in the 5f bands of protactinium, so the real states at the Fermi level may be quite different."], "structure": {"cell": {"a": 4.023, "b": 10.129, "c": 5.809}, "sites": [["Pa", "4c", 0, 0.293, 0.25], ["Tc", "4a", 0, 0, 0], ["Si", "4c", 0, 0.5799, 0.25], ["H", "8f", 0, 0.1696, 0.5724]], "relaxed_in": "r²SCAN", "starting_structure": "a calculated one from the Alexandria database"}, "values": {"mean_charges_e": {"Pa": 1.76, "Tc": -0.08, "Si": -0.63, "H": -0.53}, "mean_basin_volumes_Å3": {"Pa": 18.3, "Tc": 15.8, "Si": 16.3, "H": 4.4}}, "ground_state": {"method": "r²SCAN", "program": "our DFT code", "energy_above_hull_meV_per_atom": 26, "magnetic_order": "none"}, "run_times": {"this_property": ["Our DFT code, r²SCAN single point with Bader charges (10 atoms, 750 k-points): 76 s on 4 vCPUs (Intel Xeon)."]}}